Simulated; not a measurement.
{"what": "Modifying a surface, as before an etch: added HBr, on bare amorphous Al₂O₃", "coverage": "3 HBr molecules in the cell, which is 2.7 per nm²", "series": "The coverage changes, through 1, 3, 6, 8 and 11 in the cell.", "method": "Plane-wave PAW DFT in our DFT code, with a smooth cutoff centred on 570 eV, a Γ-centred 2×2 mesh, a dipole correction, and Gaussian smearing of 0.02 eV, extrapolated to zero. Slabs and gases were relaxed in r²SCAN+rVV10. RPBE, rev-vdW-DF2 and HSE06 are single points on the r²SCAN+rVV10 structures and lattice, and of those only rev-vdW-DF2 has dispersion. The cell keeps the untreated lattice, so a modified layer can be strained. Energies have no zero-point, thermal or spin–orbit terms, and none is a barrier. Each slab's energy had a search for lower electronic states, spin-polarised ones included (a lighter one in HSE06). Each gas is the lowest of a few shapes, in each functional's own lowest spin, which needn't be the measured ground state.", "starting_surface": "Al₃₆H₆O₅₇, over 110.9 Å². The slab was cut from a glass that the learned potential PET-MAD-S 1.6 quenched from the melt, and that r²SCAN+rVV10 relaxed to zero stress. Its lower part is held, and carries three split water molecules. That potential placed the water, and annealed the slab, and r²SCAN+rVV10 then chose among several forms. This is one patch of 1.1 nm² of one glass, whose sites differ from each other and from other patches'.", "search": "Basin hopping with short anneals, on the learned potentials PET-MAD-XS and PET-MAD-S (1.6), which have no spin, tried 4,983 structures, with the added atoms on the surface, in its bonds and beneath it. From the lowest, 200 more were tried on another learned potential. The lowest structures at a neighbouring coverage (after a further search) and with other added elements were also tried here, first on a learned potential. The surface's own atoms could move, but none was added or lost. A structure didn't count if a molecule had come off (but for a hydride that hydrogen bonds hold), if two like added atoms had bonded, if one lay among the held atoms, or if it stood over 6 Å above the starting top. DFT calculated 21 of them and relaxed 16, with PET-MAD-S choosing the optimiser's steps. The lowest in this cell needn't be the real surface's form, nor one that it can reach.", "known_errors": "This surface's values haven't been checked against measurements. On elemental metals, r²SCAN+rVV10 overbound 14 measured adatoms by a mean 12% of their bonds (0.41 eV), and RPBE erred by 5%. Against nine measured enthalpies of reactions among main-group gases, the bare electronic energies were off by a mean 2% (0.16 eV) in r²SCAN+rVV10, 8% in RPBE, 5% in rev-vdW-DF2 and 2% in HSE06. Against four of tungsten's fluorides, which also lack spin–orbit coupling, r²SCAN+rVV10 overbound by a mean 7% (0.9 eV). Removal energies haven't been checked against measurements, and aren't etch rates. They can jump by several eV between coverages, with how well the hole heals. Of about 1,600 whose remaining atoms another calculation also reached, a fifth were over 10% lower with the rest in its lowest known form. RPBE's removal energies can be far below the others'. In one test each on Si, TiN and HfO₂, relaxing the slabs in RPBE at its own volume raised them by 1, 5 and 19% (up to 0.65 eV), which closed under a fifth of that difference. A second search, twice as hard and from another seed, ended over 0.05 eV a cell above or below the first in 3 of 78 plain overlayers, and in 33 of 76 rebuilt layers. Those 33 differed by a median 3% of the mean reaction energy (0.04 eV), and four by over 10%. On the same structures and one k-point, VASP differed from our DFT code by a mean 0.7% in both 173 reaction energies (0.01 eV) and 100 removal energies (0.03 eV). Lower structures can still have been missed. A rebuilt layer's shift of levels depends on the structure that its search ended in, which all the methods share. In 76 such layers a second search moved it by a mean 22% (0.24 eV) in r²SCAN+rVV10, and by up to 2 eV, with a change of sign. It moved 78 plain overlayers' shifts by a mean 4%, and seven of those by 0.05 to 0.5 eV.", "lowest_structure_in_r²SCAN+rVV10": "Back bonds broken in the cell: 1. Added atoms that lie beneath a neighbour, other than H on N, O or a halogen: 0. Still whole: 0 of the 3 HBr. New bonds among the surface's own atoms: 1 Al–O.", "reaction_energies_eV (negative is downhill)": [{"reaction": "HBr(g) → HBr(surface, split or whole)", "mean_from_the_starting_surface": {"r²SCAN+rVV10": -2.01, "RPBE": -1.41, "rev-vdW-DF2": -1.83, "HSE06": -1.76}, "methods_on_its_sign": "they agree", "mean_from_1_to_3_in_the_cell": {"r²SCAN+rVV10": -1.72, "RPBE": -1.1, "rev-vdW-DF2": -1.54, "HSE06": -1.48}}], "taking_off_an_atom": {"about": "The energy to take one atom of the surface into the gas, alone or with ligands from within 5 Å. PET-MAD-S ranked up to 12 unlike atoms that have enough within that reach, mostly with only their own and the nearest others, and DFT relaxed what the easiest of those left behind. That had no further search, so each value is an upper bound on its reaction's energy in this cell. A lone atom was taken from a modified site. Bonds and moves are net changes, since a like atom can drop into the hole. Only these products were tried.", "from_this_surface": [{"leaves_as": "AlBr₃(g)", "its_unpaired_electrons_in_r²SCAN+rVV10": 0, "energy_eV": {"r²SCAN+rVV10": 7.2, "RPBE": 5.59, "rev-vdW-DF2": 6.78, "HSE06": 6.38}, "methods_on_the_sign": "they agree", "bonds_cut": {"Al–O": 5, "Al–Br": 3}, "net_bonds_gained_by_the_rest": {"Al–O": 1}, "its_ligands": "It had none of its 3 ligands, and took 3 from other atoms.", "atoms_tried": 1, "largest_move_of_the_rest_Å": 1.7, "with_the_rest_in_its_lowest_known_form": {"about": "Another calculation reached a lower structure of the remaining atoms, by taking AlF₃ off the surface with added HF (3 in the cell). Getting there from this one may take several hops, which weren't calculated.", "energy_eV": {"r²SCAN+rVV10": 5.09, "RPBE": 3.34, "rev-vdW-DF2": 4.52, "HSE06": 4.35}}}, {"leaves_as": "H₂O(g)", "its_unpaired_electrons_in_r²SCAN+rVV10": 0, "energy_eV": {"r²SCAN+rVV10": 2.54, "RPBE": 1.32, "rev-vdW-DF2": 2.21, "HSE06": 2.16}, "methods_on_the_sign": "they agree", "bonds_cut": {"Al–O": 3, "O–H": 2}, "its_ligands": "It had none of its 2 ligands, and took 2 from other atoms.", "atoms_tried": 11, "largest_move_of_the_rest_Å": 1.3}]}, "the_modified_layer": {"about": "All in r²SCAN+rVV10, as means over each group. For the surface's own atoms, two numbers are the values before and after the modification. Bonds are judged by distance. A back bond joins two of the starting surface's atoms, other than H and terminal groups, and counts as broken once it's 25% longer or another atom has gone into it. ICOHP (more negative for a stronger covalent bond, and not a bond energy) and the bond order ICOBI come from our DFT code's own, still provisional projection, and compare only between bonds of the same elements. Bader's charges are left out where their basins are in doubt. Löwdin's depend on the projection, and show only trends.", "added_atoms": [{"atoms": "3 Br, bonded to 1 Al", "height_over_those_Å": 1.9, "Bader_charge_e": -0.79, "Löwdin_charge_e": -0.24, "Br–Al": {"length_Å": 2.338, "range_Å": [2.25, 2.41], "ICOHP_eV": -6.1, "ICOBI": 0.78}}, {"atoms": "3 H, bonded to 1 O", "height_over_those_Å": 0.27, "Bader_charge_e": 0.63, "Löwdin_charge_e": 0.41, "H–O": {"length_Å": 0.987, "ICOHP_eV": -8.81, "ICOBI": 0.71}}], "lowest_and_highest_added_atom_over_the_starting_top_Å": [-1.24, 1.98], "mean_distance_to_the_nearest_like_added_atom_Å": {"H": 3.86, "Br": 3.92}, "the_surface's_atoms": [{"atoms": "3 Al, bonded to 1 Br of the added atoms", "rise_Å": 0.59, "Bader_charge_e": [2.56, 2.55], "change_of_Löwdin_charge_e": -0.2, "back_bonds_an_atom": {"before": 3.7, "kept": 3.3, "broken": 0.3}, "kept_back_bonds": {"to": "O", "length_Å": [1.737, 1.818], "ICOHP_eV": [-6.51, -5.28], "ICOBI": [0.634, 0.495]}}, {"atoms": "3 O, bonded to 1 H of the added atoms", "rise_Å": 0.04, "Bader_charge_e": [-1.68, -1.53], "change_of_Löwdin_charge_e": 0.13, "back_bonds_an_atom": {"before": 2.0, "kept": 2.0}, "kept_back_bonds": {"to": "Al", "length_Å": [1.703, 1.824], "ICOHP_eV": [-7.5, -5.45], "ICOBI": [0.757, 0.5]}}], "broken_back_bonds_in_the_cell": 1}, "levels_eV": {"about": "The edges are the highest filled and lowest empty levels on the mesh, from the vacuum over the top face. The whole slab's are often states of its untreated back, so the upper half's take only levels with a third or more of their weight above about the starting slab's middle, and can jump by 1 eV or more as a level crosses that share. They are a thin slab's, which may be surface states, and aren't the bulk's ionisation energy or electron affinity.", "edges": {"r²SCAN+rVV10": {"before": {"whole_slab": [-7.21, -2.87], "upper_half": [-7.21, -2.87]}, "after": {"whole_slab": [-7.47, -2.99], "upper_half": [-7.5, -2.99]}}, "HSE06": {"before": {"whole_slab": [-8.04, -2.64], "upper_half": [-8.04, -2.64]}, "after": {"whole_slab": [-8.06, -2.75], "upper_half": [-8.06, -2.75]}}}, "rise_of_the_vacuum_level_over_the_held_atoms'_potential": {"r²SCAN+rVV10": 0.04, "RPBE": 0.05, "rev-vdW-DF2": 0.0, "HSE06": 0.04}}, "other_structures": {"others_that_r²SCAN+rVV10_relaxed_to_within_0.01_to_0.2_eV_a_cell": 5, "some_with_other_sites_or_bonds (which needn't be the next lowest)": [{"r²SCAN+rVV10_energy_above_this_one_eV_a_cell": 0.09, "added_atoms": "3 Br bonded to 1 Al; 3 H bonded to 1 O. Broken bonds of the surface's own: 9. New ones: 13."}, {"r²SCAN+rVV10_energy_above_this_one_eV_a_cell": 0.62, "added_atoms": "3 Br bonded to 1 Al; 3 H bonded to 1 O. Broken bonds of the surface's own: 0. New ones: 1."}]}, "structure": {"about": "Relaxed in r²SCAN+rVV10, in Cartesian Å, and without its 54 deepest atoms.", "cell": [[10.363, 0.0, 0.0], [-0.074, 10.699, 0.0], [0.0, 0.0, 30.0]], "added": ["Br 1.14 5.82 14.08", "Br 8.94 9.56 13.31", "Br 7.22 1.91 12.69", "H 8.53 7.57 12.53", "H 0.95 8.94 12.01", "H 1.63 3.35 10.85"], "others": ["Al 0.27 6.62 12.15", "O 8.86 6.74 12.13", "O 1.28 8.09 11.67", "O 8.81 4.33 11.34", "Al 8.16 10.36 11.23", "O 3.65 9.75 11.15", "Al 7.73 5.71 11.02", "Al 8.76 2.62 10.98", "O 3.58 6.59 10.92", "O 6.10 4.71 10.91", "O 9.34 0.94 10.81", "O 6.45 9.95 10.80", "O 6.55 7.16 10.79", "O 2.59 3.67 10.78", "O 0.76 5.66 10.76", "Al 2.87 8.30 10.75", "O 4.90 1.79 10.55", "Al 4.97 0.01 10.42", "Al 5.22 6.13 10.32", "Al 2.41 5.37 10.32", "O 0.13 2.98 10.21", "O 8.64 9.04 10.02", "Al 5.95 3.20 9.97", "Al 9.90 4.67 9.84", "Al 6.97 8.54 9.79", "Al 3.46 2.48 9.74", "Al 0.39 1.24 9.66", "O 0.83 10.17 9.57", "O 7.61 2.77 9.49", "O 8.56 5.89 9.46", "O 2.23 1.40 9.28", "O 2.63 8.45 8.99", "Al 10.03 9.03 8.92", "O 4.52 3.56 8.85", "Al 2.48 10.33 8.68", "O 4.36 10.50 8.65", "O 5.21 5.96 8.63", "O 2.47 5.63 8.60", "O 0.13 7.37 8.50", "O 7.12 0.36 8.44", "O 6.27 8.42 8.16", "O 9.78 1.36 8.16", "Al 1.84 7.19 8.05", "Al 8.04 1.73 8.05", "O 10.17 4.65 7.99"]}, "run_times": ["r²SCAN+rVV10 relaxation of the starting surface in our DFT code, with other functionals' single points (99 atoms): 1,185 s on 16 vCPUs (Intel Xeon).", "r²SCAN+rVV10 relaxations of a gas in our DFT code, with other functionals' single points, 3 runs (2 to 4 atoms): 55 to 800 s each on 8 vCPUs (AMD EPYC).", "relaxations with the treatment undone, on the learned potential PET-MAD-S (1.6): 37 s on 16 vCPUs (AMD EPYC 9755).", "HSE06 single points in our DFT code, from r²SCAN+rVV10's states (99 atoms): 407 s on 32 vCPUs (Intel Xeon).", "basin hopping on the learned potentials PET-MAD-XS and PET-MAD-S (1.6), 3 runs (105 atoms): 1,583 to 1,933 s each on 16 vCPUs (AMD EPYC).", "random changes to structures, with no calculation: 8 s on 4 vCPUs (AMD EPYC).", "relaxations with a learned potential, and not DFT, 3 runs (105 atoms): 2 to 10 s each on one shared H100.", "r²SCAN+rVV10 relaxations of a coverage's candidates in our DFT code, with other functionals' single points, 2 runs (105 atoms): 477 to 1,396 s each on 16 vCPUs (AMD EPYC, Intel Xeon 6975P-C).", "r²SCAN+rVV10 relaxations of the surfaces that products leave behind, in our DFT code, with other functionals' single points (102 atoms): 998 s on 16 vCPUs (AMD EPYC 9755).", "HSE06 single points in our DFT code, from r²SCAN+rVV10's states (105 atoms): 66 s on one H100."]}